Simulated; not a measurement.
{"material": "AlN with Y on 33.3% of the cation sites, as a (0001) film at +3% biaxial strain", "series": ["AlN with 16 X on cation sites, in a cell of 48 formula units, as a film at +3% strain: the element X changes", "AlN with n Y on cation sites, in a cell of 48 formula units, as a film at +3% strain: the number n changes", "AlN with 16 Y on cation sites, in a cell of 48 formula units, as a film: the strain changes"], "method": "Plane-wave PAW DFT in our DFT code, with static nuclei, in a neutral periodic cell of 48 formula units, Al32Y16N48. Structures were searched with the learned potential PET-MAD, which also proposed the steps, and relaxed on r²SCAN+rVV10's forces at the k-point (¼, ¼, ¼). Values in r²SCAN, PBEsol and LDA are each relaxed again in that functional, on its own lattice, and HSE06's are single points on the r²SCAN+rVV10 structures. Energies, gaps and charges are taken on four k-points that include Γ, after a search for lower electronic states, which also tries spin in the main method, and in the others if the gap is narrow. A gap is between the last filled and the first empty level there, a defect's included. The smooth cutoff is centred at 570 eV, or 510 eV in HSE06. The film is a bulk cell with no surfaces, whose plane is held at this strain from the same composition's stress-free wurtzite phase (positive is tensile). Its height is free. The cations are in one fixed quasi-random arrangement. Coordinations are Hoppe's effective ones, with their weighted bond lengths. The dopants' and vacancies' sites aren't searched again in the reversed state, so it can differ in energy. Uniform reversal is a climbing elastic band on which the columns of atoms along c are held in step. The atoms are otherwise free. A barrier is its top over the starting state. That top wasn't tested for a second unstable direction, so a lower way may lie beside it. The polarisation is half the charge that a reversal moves along c, by Berry phases. Those phases, and the images' and the reversed state's energies, are at (¼, ¼, ¼). The steepest slope is the field along c at which the band's own path would run downhill throughout. Nothing is relaxed in a field, so it only estimates the intrinsic coercive field. Real films switch by nuclei and moving walls, at lower fields. The free path holds no atoms, and its barrier depends on the cell's size. It was searched with PET-MAD, on which its way between the saddles rests. The other methods have only the saddle that is highest in the main one.", "known_errors": ["The checks against measurements give mean differences, for r²SCAN+rVV10 unless another method is named. Our marks were set beforehand. A value's is in brackets, and changes between compositions or stresses have to be within 50% of their size, with 80% going the right way.", "The polarisation, against the remanent one of AlScN, AlBN, AlYN, AlGdN, GaScN and ZnMgO films: 7% off on 15 values (mark 10%); the changes are 37% off; 6 of 6 go the right way. This met our marks.", "The steepest slope of a uniform reversal's energy against its polarisation, in stress-free cells, against alloy films' coercive fields: 4.0 times as large on 9 values (mark 50%). This missed our marks. In clamped AlScN it's 6 times. Films switch by nuclei and moving walls.", "That slope's relative changes, against those of coercive fields: the changes are 39% off; 12 of 14 go the right way. This met our marks.", "Barriers have no measured values. Other dopants weren't checked, nor the effects of vacancies.", "VASP's r²SCAN+rVV10 differs by 1% on 6 barriers (of 228 meV per formula unit on average).", "In undoped crystals, on 24 barriers (of 409 meV per formula unit on average), the differences from the RPA are 3% for r²SCAN+rVV10, 4% for r²SCAN, 8% for PBEsol, 4% for LDA and 2% for HSE06.", "The free path is searched twice, the second time harder, and the lower sound one is kept. ", "Our DFT code warns that the Berry phases' mesh is coarse, but 2×2×4 k-points changed 7 polarisations by 0.2% at most.", "Another quasi-random arrangement of the dopants changed 12 uniform barriers by 4% on average, and 19 meV per formula unit at most."], "starting_state": {"r²SCAN+rVV10": {"a_A": 3.446, "c_A": 5.005, "c_over_a": 1.452, "mean_u": 0.408, "least_and_most_buckling_of_a_column_A": [0.12, 0.64], "volume_per_cation_site_A3": 25.74, "by_element": {"Al": {"coordination": 3.9, "bond_A": 1.944, "bader_charge_e": 2.48}, "Y": {"coordination": 4.3, "bond_A": 2.263, "bader_charge_e": 1.98}, "N": {"coordination": 3.4, "bond_A": 1.994, "bader_charge_e": -2.31}}, "mean_stress_in_the_plane_GPa": 7.3}, "gap_eV": {"r²SCAN+rVV10": 2.91, "HSE06": 3.67}}, "uniform_reversal": {"by the layered hexagonal structure": {"motion": "Each buckled layer flattens, and buckles the other way.", "barrier_meV_per_formula_unit": {"r²SCAN+rVV10": 192.4, "r²SCAN": 197.5, "PBEsol": 155.0, "LDA": 158.0, "HSE06": 186.8}, "polarisation_uC_per_cm2": {"r²SCAN+rVV10": 88.5, "r²SCAN": 89.1, "PBEsol": 85.9, "LDA": 86.6}, "steepest_slope_as_a_field_there_and_back_MV_per_cm": {"r²SCAN+rVV10": [19.8, 20.2], "r²SCAN": [20.2, 20.8], "PBEsol": [16.6, 16.8], "LDA": [17.2, 17.3]}, "reversed_state's_energy_meV_per_formula_unit": {"r²SCAN+rVV10": 0.7, "r²SCAN": 0.7, "PBEsol": 0.9, "LDA": 0.9}, "r²SCAN+rVV10": {"anions'_mean_travel_against_the_cations_A": 0.923, "effective_charge_of_an_anion_over_that_travel_e": -3.08, "images": {"charge_switched_uC_per_cm2": [0.0, 5.5, 14.2, 28.1, 46.2, 67.1, 89.4, 111.6, 132.3, 150.3, 163.6, 171.8, 177.1], "energy_meV_per_formula_unit": [0.0, 7.9, 33.0, 76.5, 130.3, 174.9, 192.1, 175.0, 130.3, 76.6, 33.6, 8.6, 0.7], "largest_force_left_eV_per_A": 0.08}}, "top": {"r²SCAN+rVV10": {"a_A": 3.446, "c_A": 4.677, "c_over_a": 1.357, "mean_u": 0.5012, "least_and_most_buckling_of_a_column_A": [-0.03, 0.04], "volume_per_cation_site_A3": 24.05, "by_element": {"Al": {"coordination": 3.7, "bond_A": 1.924, "bader_charge_e": 2.49}, "Y": {"coordination": 4.5, "bond_A": 2.228, "bader_charge_e": 1.95}, "N": {"coordination": 3.4, "bond_A": 1.978, "bader_charge_e": -2.31}}, "mean_stress_in_the_plane_GPa": -6.3}, "gap_eV": {"r²SCAN+rVV10": 1.82, "HSE06": 2.5}}}}, "lowest_free_path_found": {"search": "PET-MAD relaxed 10 paths, towards 1 reversed state. The one that was kept, by its r²SCAN+rVV10 top, began as the route by the layered hexagonal structure, taken as a moving front. It has 16 high summits in PET-MAD, of which r²SCAN+rVV10 refined 1.", "barrier_meV_per_formula_unit": {"r²SCAN+rVV10": 30.5, "r²SCAN": 27.8, "PBEsol": 29.3, "LDA": 30.9, "HSE06": 26.8}, "PET-MAD": {"deepest_well_on_the_way_under_both_polar_states_meV_per_formula_unit": 6}, "r²SCAN+rVV10": {"barrier_eV_per_cell": 1.46, "barrier_over_the_lowest_uniform_one": 0.16, "columns_at_the_top": {"under a fifth of the way": 17, "on their way": 3, "over four fifths of the way": 4}}, "top": {"r²SCAN+rVV10": {"a_A": 3.446, "c_A": 5.031, "c_over_a": 1.46, "mean_u": 0.4474, "least_and_most_buckling_of_a_column_A": [-0.62, 0.64], "volume_per_cation_site_A3": 25.87, "by_element": {"Al": {"coordination": 3.9, "bond_A": 1.933, "bader_charge_e": 2.48}, "Y": {"coordination": 4.3, "bond_A": 2.267, "bader_charge_e": 1.98}, "N": {"coordination": 3.4, "bond_A": 1.982, "bader_charge_e": -2.31}}, "mean_stress_in_the_plane_GPa": 5.8}, "gap_eV": {"r²SCAN+rVV10": 2.72, "HSE06": 3.45}}}, "changes": {"from": "AlN with Y on 33.3% of the cation sites, as a (0001) film at 0% biaxial strain", "the barrier to uniform reversal by the layered hexagonal structure, in meV per formula unit": {"r²SCAN+rVV10": -140.9, "r²SCAN": -135.9, "PBEsol": -140.8, "LDA": -147.2, "HSE06": -137.6, "methods_agree_on_the_sign": "yes"}, "the barrier on the lowest free path found, in meV per formula unit": {"r²SCAN+rVV10": 2.8, "r²SCAN": 4.0, "PBEsol": -0.1, "LDA": -0.8, "HSE06": 4.0, "methods_agree_on_the_sign": "too close to tell"}, "the polarisation that reverses by the layered hexagonal structure, in μC/cm²": {"r²SCAN+rVV10": -17.2, "r²SCAN": -16.7, "PBEsol": -18.4, "LDA": -19.1, "methods_agree_on_the_sign": "yes"}}, "r²SCAN+rVV10_structure_at_the_top_by_the_layered_hexagonal_structure": {"cell_A": [[10.338, 0.0, 0.0], [0.0, 11.938, 0.0], [0.0, 0.0, 9.355]], "fractional_positions": {"Al": "0.9994 0.0274 0.9828; 0.1578 0.2501 0.9744; 0.9944 0.1609 0.2553; 0.9934 0.0082 0.4722; 0.1539 0.2496 0.4789; 0.9901 0.1699 0.6996; 0.1509 0.4118 0.7138; 0.9929 0.6808 0.2277; 0.1474 0.9292 0.2338; 0.9867 0.5009 0.4862; 0.9864 0.6714 0.7166; 0.1542 0.9269 0.7212; 0.3293 0.1676 0.2352; 0.5051 0.4054 0.2422; 0.5075 0.2451 0.4726; 0.3376 0.4905 0.9743; 0.5080 0.7325 0.9535; 0.5127 0.9207 0.2349; 0.5148 0.7484 0.4971; 0.5145 0.9063 0.7198; 0.8376 0.2496 0.9689; 0.6729 0.1569 0.2570; 0.6743 0.9942 0.4870; 0.8308 0.2468 0.4834; 0.6763 0.1604 0.7033; 0.8347 0.4123 0.7099; 0.6640 0.4966 0.9720; 0.8381 0.9254 0.2488; 0.6757 0.4979 0.4822; 0.8302 0.7539 0.4874; 0.6799 0.6654 0.7129; 0.8429 0.9246 0.7051", "Y": "0.1579 0.4086 0.2280; 0.9946 0.4961 0.9599; 0.1600 0.7653 0.9755; 0.1522 0.7565 0.4741; 0.3397 0.9951 0.9834; 0.5092 0.2501 0.9938; 0.3435 0.9998 0.4748; 0.3234 0.1708 0.7260; 0.5149 0.4128 0.7244; 0.3409 0.6686 0.2226; 0.3345 0.4860 0.4773; 0.3291 0.6680 0.7268; 0.6749 0.0014 0.9721; 0.8293 0.4071 0.2336; 0.8236 0.7649 0.9656; 0.6721 0.6678 0.2347", "N": "0.9893 0.0077 0.2446; 0.1590 0.2245 0.2452; 0.9931 0.1671 0.4811; 0.1366 0.4095 0.4769; 0.0010 0.0106 0.7119; 0.1368 0.2576 0.7108; 0.9975 0.1828 0.9754; 0.1816 0.4055 0.9709; 0.9920 0.5286 0.2319; 0.1467 0.7650 0.2259; 0.9741 0.6577 0.4992; 0.1488 0.9366 0.4539; 0.9948 0.4987 0.7160; 0.1400 0.7698 0.7225; 0.9923 0.6707 0.9496; 0.1447 0.9447 0.0024; 0.3532 0.0050 0.2311; 0.5051 0.2413 0.2447; 0.3316 0.1906 0.4749; 0.5265 0.4022 0.4785; 0.3299 0.9771 0.7260; 0.5214 0.2315 0.7228; 0.3130 0.1770 0.9849; 0.5035 0.4303 0.9799; 0.3494 0.4807 0.2288; 0.5061 0.7717 0.2332; 0.3512 0.6747 0.4795; 0.5275 0.9048 0.5004; 0.3132 0.4821 0.7250; 0.5238 0.7453 0.7188; 0.3471 0.6526 0.9734; 0.5100 0.8846 0.9564; 0.6711 0.9974 0.2453; 0.8328 0.2263 0.2517; 0.6666 0.1575 0.4772; 0.8333 0.4118 0.4829; 0.6778 0.0004 0.7148; 0.8297 0.2486 0.7013; 0.6922 0.1745 0.9836; 0.8096 0.4035 0.9629; 0.6500 0.4884 0.2433; 0.8498 0.7709 0.2412; 0.6731 0.6645 0.4836; 0.8382 0.9192 0.4848; 0.6938 0.5101 0.7103; 0.8293 0.7612 0.7133; 0.6569 0.6491 0.9665; 0.8618 0.9389 0.9714"}}, "run_times": ["one route's r²SCAN+rVV10 relaxations and elastic bands in our DFT code, with starts and steps from PET-MAD (96 atoms): 708 s on 8 vCPUs (AMD EPYC 9755).", "a search for paths with PET-MAD, and its r²SCAN+rVV10 saddles in our DFT code, 2 runs (96 atoms): 1,843 to 6,745 s each on 16 vCPUs (AMD EPYC 9755, Intel Xeon 6975P-C).", "r²SCAN+rVV10 single points in our DFT code, with a search for lower electronic states and Bader charges (96 atoms): 465 s on 8 vCPUs (AMD EPYC 9755).", "the phases, bands and saddle relaxed again in r²SCAN, in our DFT code, with steps from PET-MAD (96 atoms): 636 s on 8 vCPUs (AMD EPYC 9755).", "r²SCAN single points in our DFT code, with a search for lower electronic states (96 atoms): 398 s on 8 vCPUs (AMD EPYC 9755).", "the phases, bands and saddle relaxed again in PBEsol, in our DFT code, with steps from PET-MAD (96 atoms): 531 s on 8 vCPUs (AMD EPYC 9755).", "PBEsol single points in our DFT code, with a search for lower electronic states (96 atoms): 74 s on 8 vCPUs (AMD EPYC 9755).", "the phases, bands and saddle relaxed again in LDA, in our DFT code, with steps from PET-MAD (96 atoms): 677 s on 8 vCPUs (AMD EPYC 9755).", "LDA single points in our DFT code, with a search for lower electronic states (96 atoms): 48 s on 8 vCPUs (AMD EPYC 9755).", "HSE06 single points in our DFT code, with a search for lower electronic states (96 atoms): 26 s on one H100.", "r²SCAN+rVV10 single points in our DFT code, with a search for lower electronic states and Berry phases (96 atoms): 622 s on 8 vCPUs (AMD EPYC 9755).", "r²SCAN single points in our DFT code, with a search for lower electronic states and Berry phases (96 atoms): 381 s on 8 vCPUs (AMD EPYC 9755).", "PBEsol single points in our DFT code, with a search for lower electronic states and Berry phases (96 atoms): 105 s on 8 vCPUs (AMD EPYC 9755).", "LDA single points in our DFT code, with a search for lower electronic states and Berry phases (96 atoms): 106 s on 8 vCPUs (AMD EPYC 9755)."]}